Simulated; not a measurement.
{"formula": "TiO2", "space_group": "P4_2/mnm", "property": "point defect", "of": {"defect": "Co on Ti's site"}, "method": {"name": "r²SCAN supercell at one k-point, searched from several starting structures in PBEsol, corrected for its size, and set against HSE06's band edges", "program": "VASP 6.6.1, with our DFT code for the band edges and the permittivity, and pydefect 0.10.1 for the correction", "known_error": "Twenty-nine levels of Ti to Cu, nearly all in tetrahedral semiconductors, were 0.2 eV from measured ones on average, but both in gaps of over 3.5 eV were 0.8 too high; formation energies were 0.5 eV off for Schottky and Frenkel pairs, nearly all in halides, and a like calculation of neutral oxygen vacancies was 0.8 eV off. This method failed a later check on 3d metals on a host atom's site, though it would have passed without the cases in Ge. It missed 8 of 35 measured levels, and we allowed at most a fifth. With each missed one put at a band edge, it was off by 19% of the gap on average, and a guess of mid-gap by 23%. That leaves out 10 more, which it hadn't been run for. Of the 19 in hosts other than Ge it missed 1, and was off by 10%, against that guess's 24%."}, "notes": ["Charges from +1 to −3 were calculated, in a supercell of 78 atoms whose images lie 9.7 Å apart. There, at one mean-value k-point, away from Γ, VASP relaxed 30 defect structures with PBEsol, and then, with r²SCAN, the best at each charge that the defect held. A relaxation stops, often at its first step in the second functional, once it is predicted to gain under 4 meV more in the first or 8 meV in the second, and that gain is counted. One that runs out of steps may have up to 50 meV left. The size correction (after Kumagai and Oba) uses a static permittivity of over 200.", "Where Co has a partly filled d or f shell, its levels are less sure, since r²SCAN misplaces such a shell.", "The remaining notes are on the crystal's structure and ground state.", "A real form can lie above another if it is made at high pressure or temperature. DFT can also misrank two forms, as r²SCAN puts rutile above anatase, and hcp Co above bcc.", "The gap in r²SCAN is typically 20 to 30% too narrow, by our tests."], "caution": "Some of these results are doubtful; see the notes after them.", "structure": {"cell": {"a": 4.597, "c": 2.954}, "sites": [["Ti", "2a", 0, 0, 0], ["O", "4f", 0.3046, 0.3046, 0]], "relaxed_in": "r²SCAN", "starting_structure": "a measured one from the Crystallography Open Database"}, "values": {"host_band_gap_eV": 3.38, "stable_charges": [1, 0, -1, -2, -3], "transition_levels": [{"charges": "+1/0", "above_valence_band_eV": 0.56, "below_conduction_band_eV": 2.83}, {"charges": "0/-1", "above_valence_band_eV": 0.97, "below_conduction_band_eV": 2.41}, {"charges": "-1/-2", "above_valence_band_eV": 1.86, "below_conduction_band_eV": 1.53}, {"charges": "-2/-3", "above_valence_band_eV": 3.03, "below_conduction_band_eV": 0.36}], "formation_energy_with_fermi_level_at_valence_band_top_eV": {"+1": 0.84, "0": 1.39, "-1": 2.36, "-2": 4.22, "-3": 7.25}, "formation_energy_with_fermi_level_in_mid_gap_eV": 0.67, "growth_for_these_energies": {"favours_the_defect": "most", "chemical_potentials_from_elements_at_0_K_eV": {"Co": -1.72, "Ti": -7.74}, "in_equilibrium_with": ["O₂ gas at 1000 K and 1 bar", "solid Co₃O₄ from the Materials Project"]}, "unpaired_electrons": {"+1": 2, "0": 1, "-1": 0, "-2": 3, "-3": 2}, "capture_of_a_carrier": {"charge_before": 0, "captures": "electron", "zero_phonon_line_eV": 2.41, "relaxation_energy_eV": 0.56, "mean_phonon_energy_meV": 79, "huang_rhys_factor": 7.0, "classical_barrier_to_nonradiative_capture_eV": 1.55, "emission_peak_if_radiative_eV": 1.86, "emission_width_at_300_K_eV": 0.52}}, "ground_state": {"method": "r²SCAN", "program": "our DFT code", "energy_above_hull_meV_per_atom": 14, "magnetic_order": "none"}, "notes_on_the_results": {"notes": ["Aligned by the mean electrostatic potential, HSE06's valence-band top lies 0.62 eV below r²SCAN's, and its conduction-band bottom 0.57 eV above r²SCAN's, whose gap is 2.19 eV with the supercell's settings. Unless it is said below, a deep level stays put while those edges move, so its depth changes by that edge's shift.", "With r²SCAN, VASP also ran the states that are stable or nearly so in a larger supercell, of 192 atoms whose images lie 13.0 Å apart, but at a charge of −3, a carrier that was held in the first cell didn't stay localised there. So they all keep the first cell's energies, of which that state's is less sure than usual.", "At a charge of −1, it has 6 O at 1.93 Å, where Ti had 6 O at 1.95 to 1.98 Å. At a charge of −2, with three unpaired electrons and 87% of the atoms' spin on one Co, it has 6 O at 2.01 to 2.05 Å, where Ti had 6 O at 1.95 to 1.98 Å. At a charge of 0, with one unpaired electron and 82% of the atoms' spin on one Co, it has 6 O at 1.89 Å, where Ti had 6 O at 1.95 to 1.98 Å. At a charge of +1, with two unpaired electrons and 50% of the atoms' spin on one Co, it has 6 O at 1.85 to 1.91 Å, where Ti had 6 O at 1.95 to 1.98 Å. At a charge of −3, with two unpaired electrons and 81% of the atoms' spin on one Co, it has 6 O at 2.01 to 2.05 Å, where Ti had 6 O at 1.95 to 1.98 Å.", "At a charge of 0 the defect can capture an electron from the conduction-band bottom, which frees 2.41 eV. The atoms then move, by 0.8 amu^½ Å in mass-weighted distance, and give 0.56 eV to phonons, so the emission peaks at 1.86 eV. Of that relaxation, 0.29 eV is the correction for the cell's size, mostly for the ions' polarisation beyond it. The motion and its forces are only those within the cell. By the forces that set off that motion, the phonons' mean energy is 79 meV, and so the Huang–Rhys factor is 7.0. That makes the band 0.49 eV wide at half its height in the cold, and 0.52 eV at 300 K. The two states' parabolas cross 1.5 eV up, which is the classical barrier to capture without light. Any error in HSE06's gap passes into these energies. Stiff modes rule the phonons' mean energy, so the Huang–Rhys factor is a lower bound. This isn't the light of a transition within Co's own d or f shells, which wasn't calculated. In our tests in GaN, this method's emission peaks were 0.15 to 0.9 eV too low.", "O₂ is taken as no richer than at 1000 K and 1 bar, and all else is at 0 K. With the Fermi level less than 1.27 eV below the conduction-band bottom its energy is below zero, so it would form until it had pushed the Fermi level back.", "The level (+1/0) lies inside r²SCAN's own valence band, and would leave the gap if it moved with that edge to HSE06's. The level (−2/−3) lies inside r²SCAN's own conduction band, and would leave the gap if it moved with that edge to HSE06's. Only the nearest neighbours are listed, so longer bonds may be left out. In such a compound of Ti, HSE06's gap may be too wide as well as too narrow, and the levels' depths err with it. The edges' error also passes into the formation energies of charged states, and of those with a shallow or localised carrier.", "This defect has settled charges or levels only in r²SCAN, so no other functional confirms them.", "Across a series of dopants on Ti's site in this crystal, r²SCAN, HSE06 and DD-RSH-CAM mostly agree on the trend of the levels that all three give as values. Among 10 dopants, 41 pairs of those levels have the same charges and lie at least 5% of the gap apart in some functional, and all three put 37 of these pairs in the same order. That leaves out any level that one of them doesn't settle, on which they may agree less. On whether a dopant can turn positive, negative, both or neither anywhere in the gap, they agree for 12 of the 13 whose stable charges all three give.", "The remaining notes are on the crystal's structure and ground state.", "The crystal lies 14 meV per atom above another structure of this formula, a measured one (COD 7206075) in space group I4_1/amd."]}, "run_times": {"this_property": ["Our DFT code, r²SCAN single point (6 atoms, 144 k-points): 5 s on 4 vCPUs (AMD EPYC).", "Our DFT code, HSE06 single point with band energies (6 atoms, 200 k-points, bands at 3 k-points): 17 s on 16 vCPUs (AMD EPYC).", "Our DFT code, r²SCAN single point with band energies (6 atoms, 490 k-points, bands at 4 k-points): 9 s on 4 vCPUs (Intel Xeon).", "Our DFT code, r²SCAN DFPT Γ-point phonons, permittivity and Born charges with their ground state (6 atoms, 216 k-points, further k-points of its own for the field's response): 23 s on 4 vCPUs (AMD EPYC).", "Our DFT code, r²SCAN DFPT Γ-point phonons with their ground state (6 atoms, 882 k-points): 14 s on 16 vCPUs (AMD EPYC).", "pydefect, finite-size charge corrections, 40 runs: 2 to 3 s each on 4 vCPUs, summing to 82 s.", "Its runs, timed or not, include those on the perfect crystal, and any on an element, but not those behind its hull of competing phases."]}}